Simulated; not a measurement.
{"material": "amorphous As₂₂Si₁₆Se₆₂", "family": "selector and phase-change alloys", "design": {"base": "Se", "second": "Si", "second_percent": 16, "third": "As", "third_percent": 22, "fourth": null, "fourth_percent": 0}, "nominal_atomic_percent": {"As": 22.0, "Se": 62.0, "Si": 16.0}, "method": "One cell of this glass, which learned potentials quenched from the melt and DFT then relaxed. One cell's values scatter about the glass's. The melts were cooled under a load, which was chosen to bring six trial glasses near their measured densities. So fast a quench leaves more disorder than a real glass has, and the composition may really crystallise or unmix. VASP then calculated the cells in r²SCAN+rVV10 at one k-point, without spin. A cell counts as relaxed if no force is over 0.15 eV/Å. A learned potential proposes how the ions follow a strain or a field, and directions in which it slides are pinned. That can leave one cell's modulus a fifth too high. The moduli are Voigt's averages, an upper bound. Neighbours are counted within 0.4 Å of the sum of their covalent radii but not across four-membered rings, and their means are over the atoms. The mean bond length averages each kind of bond's median. The formation energy is from the elements' crystals and molecules, whose runs had their own cutoff and k-meshes, with no correction. The electrons' responses are plain r²SCAN's. The spectrum is of independent electrons on a finer mesh, with the empty bands raised by HSE06's shift. Tauc's line is fitted where α is 100,000 to 400,000 per cm. The index is at 1550 nm, from that spectrum alone. The index leaves out the defects' absorption, below the Tauc gap or under 0.25 eV in r²SCAN. A nearly gapless cell's index can be a fifth from the others'.", "check_against_measurements": {"summary": "Against measurements on chalcogenide films and glasses, this method's mean error, and its root-mean-square error in a change, were: density 3% low and 4% (32 cases, and 1 with no value); Young's modulus 14% low and 20% (32 cases); index 7% high and 11% (18 cases); dielectric constant κ 4% high and 24% (8 cases, and 2 with no value); Tauc gap 22% low and 29% (27 cases). Over amorphous materials of all sorts, they were 1% high and 2% for 50 bond lengths, and 1% high and 13% for 53 coordination numbers. Between like materials the Tauc gap did no better than predicting no change. There were too few cases to judge dielectric constant κ. No formation energy or thermal conductivity was compared.", "properties": {"density": {"bar": "met", "least_change_taken_as_resolved": "10%"}, "Young's modulus": {"bar": "missed, with an error in a change of 20%, against a bar of 13% and 44% for predicting no change", "least_change_taken_as_resolved": "22%"}, "refractive index": {"bar": "missed, with an error in a change of 11%, against a bar of 3.5% and 22% for predicting no change", "least_change_taken_as_resolved": "13%"}, "mean bond length": {"bar": "missed, with an error in a change of 2.7% among films, against a bar of 2% and 22% for predicting no change", "least_change_taken_as_resolved": "4%"}, "mean coordination number": {"bar": "missed, with an error in a change of 13% (15% among films), against a bar of 10% and 69% for predicting no change", "least_change_taken_as_resolved": "17%"}}, "failed": {"Tauc gap, between like materials": "an error in a change of 29%, against a bar of 9% and 24% for predicting no change"}}, "atoms_in_the_cell": {"As": 22, "Se": 62, "Si": 16}, "density_g_per_cm3": 3.589, "youngs_modulus_gpa": 10.738, "mean_coordination": 2.54, "mean_bond_length_angstrom": 2.357, "formation_energy_ev_per_atom": -0.218, "bulk_modulus_gpa": 9.007, "shear_modulus_gpa": 4.126, "failures": [], "structure_from_the_learned_potential": {"cubic_cell_side_angstrom": 14.723, "positions_angstrom": {"As": [[13.371, 12.981, 6.342], [11.36, 12.134, 13.498], [14.184, 14.659, 13.4], [5.184, 1.338, 11.129], [7.364, 0.35, 8.857], [9.937, 3.528, 5.079], [7.288, 0.533, 5.245], [10.025, 0.423, 2.334], [9.862, 13.201, 7.286], [9.184, 7.435, 3.433], [5.333, 8.382, 10.844], [12.504, 12.563, 0.978], [3.253, 2.268, 3.021], [2.957, 14.528, 2.996], [1.19, 10.277, 5.61], [9.365, 3.224, 0.082], [14.008, 3.326, 12.94], [14.592, 1.29, 1.796], [13.67, 6.67, 12.757], [2.161, 2.27, 12.106], [4.843, 7.57, 2.947], [2.834, 5.683, 1.057]], "Se": [[2.537, 7.753, 2.252], [3.094, 3.075, 8.506], [4.632, 0.871, 1.669], [3.499, 13.962, 8.682], [8.258, 5.329, 8.254], [9.491, 10.913, 7.92], [7.328, 3.98, 13.719], [0.833, 9.454, 7.837], [3.105, 10.143, 13.591], [12.755, 1.21, 0.203], [14.635, 3.642, 2.458], [6.472, 10.893, 4.03], [7.491, 13.258, 6.614], [9.539, 13.643, 14.065], [7.715, 4.258, 4.475], [2.952, 14.646, 12.438], [7.253, 2.657, 10.24], [13.869, 7.323, 5.144], [10.253, 6.591, 5.467], [14.495, 5.929, 8.34], [1.348, 2.894, 14.28], [0.297, 5.074, 11.579], [12.672, 4.931, 14.117], [12.821, 12.306, 8.636], [6.591, 7.54, 6.124], [12.464, 10.921, 5.443], [3.587, 10.193, 5.996], [9.272, 10.067, 0.271], [6.016, 8.6, 1.084], [10.948, 7.215, 1.781], [7.327, 2.018, 7.129], [1.038, 11.842, 10.846], [12.91, 10.235, 1.556], [9.163, 12.93, 2.923], [7.53, 8.618, 9.845], [4.666, 6.724, 9.201], [13.231, 0.695, 3.784], [4.563, 2.66, 5.039], [0.984, 12.653, 6.024], [9.719, 0.945, 4.793], [1.287, 1.253, 6.139], [9.651, 14.526, 9.313], [1.963, 5.026, 5.322], [6.347, 12.274, 0.433], [6.634, 0.346, 12.791], [10.107, 2.085, 12.766], [0.018, 12.852, 0.154], [4.478, 10.525, 10.023], [0.398, 0.495, 9.674], [0.359, 7.586, 14.552], [3.423, 11.17, 2.287], [12.483, 13.697, 12.055], [3.736, 6.421, 13.634], [8.129, 1.588, 1.416], [13.142, 3.601, 6.101], [5.003, 5.315, 2.125], [11.975, 8.476, 8.381], [4.209, 13.789, 4.949], [11.098, 3.764, 3.004], [4.308, 3.301, 12.226], [1.679, 8.233, 11.051], [9.798, 9.721, 3.922]], "Si": [[6.75, 7.064, 8.385], [2.054, 13.832, 10.46], [2.684, 3.062, 6.241], [13.053, 2.956, 3.91], [14.581, 5.389, 6.143], [8.158, 5.899, 6.055], [10.797, 9.489, 1.881], [13.956, 7.926, 7.369], [5.644, 10.67, 1.916], [11.726, 10.599, 7.597], [2.11, 1.015, 8.237], [2.2, 8.051, 13.289], [7.886, 2.199, 12.403], [4.316, 11.581, 4.355], [2.662, 10.3, 11.354], [8.598, 12.2, 0.811]]}}, "structure_relaxed_by_dft": {"cubic_cell_side_angstrom": 14.791, "positions_angstrom": {"As": [[13.433, 13.158, 6.278], [11.529, 12.096, 13.666], [14.588, 14.371, 13.503], [5.136, 0.729, 11.238], [7.726, 0.683, 9.392], [9.84, 3.582, 5.156], [7.312, 0.649, 5.627], [9.788, 0.5, 2.529], [9.896, 13.386, 7.341], [9.203, 7.411, 3.473], [5.581, 8.567, 10.941], [12.733, 12.537, 1.07], [3.005, 2.274, 2.922], [2.742, 14.579, 2.977], [1.069, 10.381, 5.456], [8.143, 3.338, 0.918], [14.749, 3.4, 12.902], [14.712, 1.465, 1.683], [13.959, 6.694, 12.452], [1.977, 1.82, 12.661], [4.709, 7.568, 2.992], [2.583, 6.047, 0.842]], "Se": [[2.491, 8.058, 2.174], [3.145, 3.239, 8.321], [4.193, 0.862, 1.426], [3.717, 14.195, 8.39], [8.375, 5.347, 8.357], [9.619, 11.12, 8.174], [6.313, 3.51, 14.128], [0.804, 9.447, 7.658], [3.202, 10.392, 13.338], [13.084, 0.998, 14.752], [14.28, 3.779, 2.224], [6.462, 10.996, 4.148], [7.534, 13.362, 6.813], [9.806, 13.73, 14.301], [7.544, 4.247, 4.682], [3.652, 13.821, 12.097], [7.955, 2.768, 10.683], [13.785, 7.35, 5.054], [10.227, 6.485, 5.493], [14.469, 5.945, 8.243], [1.62, 3.062, 14.694], [0.93, 5.117, 11.642], [12.732, 5.25, 13.702], [12.993, 12.468, 8.583], [6.607, 7.599, 6.296], [12.426, 11.106, 5.447], [3.468, 10.266, 5.773], [9.457, 10.151, 0.412], [6.094, 8.625, 1.227], [11.009, 7.22, 1.868], [7.282, 2.15, 7.497], [1.226, 11.81, 10.329], [13.043, 10.219, 1.789], [9.373, 12.921, 3.101], [7.767, 8.668, 9.913], [4.915, 6.695, 9.531], [13.156, 0.724, 3.632], [4.422, 2.649, 4.878], [0.973, 12.747, 5.902], [9.734, 0.971, 5.008], [1.146, 1.321, 6.191], [10.075, 0.156, 9.178], [1.767, 5.014, 5.119], [6.567, 12.318, 0.527], [6.806, 0.062, 12.916], [9.628, 2.542, 13.976], [0.206, 12.605, 0.273], [4.725, 10.55, 9.832], [0.77, 0.546, 9.852], [0.445, 7.89, 14.308], [3.563, 11.368, 2.121], [12.822, 13.439, 12.171], [3.882, 6.709, 13.688], [7.549, 1.191, 2.004], [13.047, 3.617, 5.982], [4.654, 5.358, 2.074], [12.012, 8.601, 8.325], [4.23, 13.956, 4.799], [10.848, 3.72, 2.995], [3.952, 2.822, 11.755], [1.952, 8.277, 10.851], [9.832, 9.686, 4.056]], "Si": [[6.908, 7.083, 8.543], [2.397, 13.734, 10.204], [2.573, 3.118, 6.115], [12.883, 2.941, 3.789], [14.493, 5.397, 6.031], [8.111, 5.917, 6.178], [10.918, 9.494, 2.046], [13.938, 7.952, 7.271], [5.779, 10.726, 1.982], [11.802, 10.768, 7.637], [2.224, 1.139, 8.189], [2.335, 8.261, 13.124], [7.675, 2.153, 12.871], [4.306, 11.738, 4.25], [2.836, 10.377, 11.084], [8.804, 12.281, 0.967]]}}, "run_times": ["melt and quench on a learned NEP in LAMMPS, and an anneal on PET-MAD-S 1.6, 6 runs (100 atoms): 1,265 to 1,432 s each on 4 vCPUs (AMD EPYC).", "r²SCAN+rVV10 relaxation in VASP, 6 runs (100 atoms): 273 to 2,857 s each on 16 vCPUs (AMD EPYC, Intel Xeon).", "r²SCAN response to a field in VASP, 3 runs (100 atoms): 1,669 to 1,884 s each on 16 vCPUs (AMD EPYC).", "r²SCAN+rVV10 force constants in VASP, 3 runs (100 atoms): 470 to 901 s each on 16 vCPUs (AMD EPYC, Intel Xeon).", "r²SCAN+rVV10 elastic constants in VASP, 6 runs (100 atoms): 766 to 1,666 s each on 16 vCPUs (AMD EPYC, Intel Xeon).", "HSE06 levels in VASP, 4 runs (100 atoms): 201 to 1,102 s each on 16 vCPUs (AMD EPYC, Intel Xeon).", "r²SCAN optical spectrum in VASP, 4 runs (100 atoms): 432 to 964 s each on 16 vCPUs (AMD EPYC, Intel Xeon).", "r²SCAN response to a field in VASP, with no result: 131 s on 16 vCPUs (AMD EPYC)."]}